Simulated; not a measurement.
{"material": "amorphous Mg₀.₉Al₀.₁O₀.₆₄N₀.₂₇ on 4H-SiC", "family": "amorphous insulators on GaN and silicon carbide", "design": {"channel": "4H-SiC", "host": "Mg", "guest": "Al", "share": 0.1, "nitrogen": 0.3}, "what": "band alignment of amorphous Mg₀.₉Al₀.₁O₀.₆₄N₀.₂₇ on 4H-SiC(0001)", "method": "The line-up is the mean of 10 stacks in r²SCAN, and the insulator's edges are the median of 6 vibrating cells in dielectric-dependent PBE0. All were quenched with the learned potential PET-MAD. The channel's edges are HSE06's, with spin–orbit coupling. The code is our DFT code, but for the channel's lattice and spin–orbit shift and the permittivity, which are VASP's. The interfaces are abrupt, with no interlayer. A stack has a gap if r²SCAN gives it over 0.3 eV at its one k-point. The others are averaged in, and the barriers are unsound if they are the majority. The optical permittivity is from r²SCAN in VASP.", "check_against_measurements": {"summary": "Barriers for holes were compared with 18 photoemission values from three groups, mostly of simple oxides on GaN. A change of insulator within one group's values was 0.63 eV off, against 1.03 eV for predicting no change, but among the metal oxides alone it was hardly better than predicting no change. Barriers for electrons failed the same check (1.6 eV off, no better than no change), and oxynitrides, the interface's own dipole and the other properties are unchecked.", "properties": {"barrier for holes": {"bar": "missed, with an error in a change of 0.63 eV, where 0.5 was allowed and predicting no change gives 1.03", "least_change_taken_as_resolved": "0.65 eV"}}, "failed": {"barrier for electrons": "an error in a change of 1.63 eV, against a bar of 0.50 and 1.60 for predicting no change"}}, "known_limit": "Against 12 measured cases on GaN and SiC, ten of this method's conduction edges were within about 0.8 eV, as often high as low. MgO's was about 3 eV too low, and that of an oxide of Al and Ti 1.5 eV too high. So a change in the barrier for electrons between insulators was no better than predicting none.", "caveats": ["By our own rule, a cell is partly crystallised if its cations' strongest Bragg peak is over half a perfect crystal's. Glassy ones have 0.15 to 0.4 of it, and some lie between.", "The hybrid's gaps of these glasses can miss those of real films by about 2 eV either way. Silica's is 9.9 eV against a measured 8.9 (Afanas'ev and Stesmans, 2000), and MgO's barriers on GaN are 2.3 eV for holes and 0.1 for electrons, against a measured 1.2 and 2.8 (Supardan and colleagues, 2019)."], "why_null": "On GaN, this method put the conduction edge about 3 eV too low for MgO, and 1.5 eV too high for an oxide of Al and Ti, so it gives no barrier for electrons for insulators like those.", "percent_of_stacks_with_a_gap": 100.0, "channel_gap_ev": 3.137, "values": {"electron_barrier_ev": null, "hole_barrier_ev": 1.35, "insulator_gap_ev": 3.573, "density_g_cm3": 2.799, "optical_permittivity": 3.536}, "standard_errors_of_sampling": {"electron_barrier_ev": null, "hole_barrier_ev": 0.191, "insulator_gap_ev": 0.103, "density_g_cm3": 0.012, "optical_permittivity": 0.014}, "partly_crystallised_but_counted_with_the_rest": {"stacks": "3 of 10", "cells_of_the_glass": "0 of 6"}, "definitions": "The barrier for holes is the channel's valence edge less the insulator's, and that for electrons is the insulator's conduction edge less the channel's. By our own rule, the glass's valence edge passes over one filled level for every 20 anions, which in oxides usually puts it 0.2 to 0.7 eV under the highest, and with nitrogen can put it further. Its conduction edge passes over up to as many empty levels that are spread over fewer than ten atoms.", "run_times": ["r²SCAN and HSE06 on the channel's crystal in our DFT code (8 atoms): 8 s on 16 vCPUs (Intel Xeon).", "melt, quench and vibrations of the glass with PET-MAD, 6 runs (134 atoms): 2,423 to 3,754 s each on 4 vCPUs (AMD EPYC).", "r²SCAN relaxation of the glass in our DFT code, 6 runs (134 atoms): 87 to 410 s each on 16 vCPUs (AMD EPYC, Intel Xeon).", "levels of the glass in our DFT code, once with HSE06 and twice with dielectric-dependent PBE0, 6 runs (134 atoms): 438 to 1,055 s each on 16 vCPUs (Intel Xeon).", "melt and quench of the insulator on the channel with PET-MAD, 10 runs (312 atoms): 592 to 1,809 s each on 16 vCPUs (AMD EPYC, Intel Xeon).", "r²SCAN relaxation of the stack in our DFT code, 10 runs (408 atoms): 209 to 446 s each on 16 vCPUs (AMD EPYC, Intel Xeon)."]}